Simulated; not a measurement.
{"formula": "RuIr3Si2", "space_group": "Pmc2_1", "property": "Mössbauer parameters", "of": {"nucleus": "193Ir"}, "method": {"name": "r²SCAN", "program": "dft", "known_error": "These runs use's own PAW data, which differ from the ground state's."}, "notes": ["Spin–orbit coupling is left out, which can move the gradients at and beside Ir. In our tests it moved some heavy elements' by next to nothing, and Bi's in Bi₂Se₃ by over half.", "Where the asymmetry is near 1, the signs and Vzz's axis say little."], "values": {"sites": {"Ir1": {"isomer_shift_mm_per_s": -0.6, "quadrupole_splitting_mm_per_s": 0.83, "Vzz_1e21_V_per_m2": 4.96, "asymmetry": 0.75, "Vzz_axis": "at 15° to its shortest bond (to Si)"}, "Ir2": {"isomer_shift_mm_per_s": -0.36, "quadrupole_splitting_mm_per_s": -0.77, "Vzz_1e21_V_per_m2": -4.45, "asymmetry": 0.88, "Vzz_axis": "along a"}, "Ir3": {"isomer_shift_mm_per_s": -0.82, "quadrupole_splitting_mm_per_s": 0.81, "Vzz_1e21_V_per_m2": 5.15, "asymmetry": 0.34, "Vzz_axis": "at 56° to its shortest bond (to Si)"}}, "mean_isomer_shift_mm_per_s": -0.59}, "structure": {"cell": {"a": 3.982, "b": 7.557, "c": 5.313}, "sites": [["Ru", "2a", 0, 0.0463, 0], ["Ir", "2a", 0, 0.3249, 0.3586], ["Ir", "2b", 0.5, 0.1794, 0.6844], ["Ir", "2b", 0.5, 0.4523, 0.045], ["Si", "2a", 0, 0.3466, 0.8159], ["Si", "2b", 0.5, 0.1415, 0.2364]], "relaxed_in": "r²SCAN", "starting_structure": "a calculated one from the Alexandria database"}, "ground_state": {"method": "r²SCAN", "program": "dft", "energy_above_hull_meV_per_atom": 67, "magnetic_order": "none"}, "notes_on_the_results": {"notes": ["The parameters are for atoms at rest. Velocities are for the γ ray of 73 keV. The splitting has the sign of eQVzz, for the ground level's tabulated quadrupole moment Q of +751 mb (Stone, IAEA, INDC(NDS)-0833, 2021). A site's number counts its element's sites in the structure's order.", "By Löwdin's projections in the DFT code, Ir1's d orbitals hold 8.05 electrons, and dxy + dx²−y² − (dxz + dyz)/2 − dz² is −0.01, with z along the axis of Vzz; Ir2's d orbitals hold 8.06 electrons, and dxy + dx²−y² − (dxz + dyz)/2 − dz² is +0.02, with z along the axis of Vzz; Ir3's d orbitals hold 8.02 electrons, and dxy + dx²−y² − (dxz + dyz)/2 − dz² is −0.02, with z along the axis of Vzz. These counts move charge from anions to cations, so they compare only between sites with like neighbours, and to about 0.03 electron. A positive imbalance makes Vzz more positive, but uneven p orbitals, which aren't counted, often outweigh it.", "The isomer shift is against Ir metal, from the density at the nucleus by a straight line that is fitted to the measured shifts of 7 sites. So few sites make the known error itself unsure, and five of them are complex ions, which we calculated in salts of our own choice."]}, "run_times": {"this_property": ["r²SCAN single point with electric field gradients (12 atoms, 1,188 k-points): 2.5 min on 4 vCPUs (Intel Xeon).", "r²SCAN single point with electric field gradients on a coarser k-mesh as a check (12 atoms, 560 k-points): 34 s on 4 vCPUs (Intel Xeon).", "r²SCAN single point (12 atoms, 560 k-points): 60 s on 4 vCPUs (AMD EPYC).", "Together these used 16 vCPU-minutes."]}}